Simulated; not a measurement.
{"formula": "La3Rh4Ge4", "space_group": "I-43m", "property": "electric field gradients and quadrupole couplings", "method": {"name": "r²SCAN", "program": "dft", "known_error": "In our tests on 74 crystals, none a known magnet or with a U, 83 quadrupole couplings lay typically 10% from the measured ones, but small ones can be far off, and in four salts with nearly degenerate d orbitals Fe's Mössbauer splittings were mostly 1.6 to 3 times too large."}, "notes": ["The gradients are for atoms at rest. Vzz is the tensor's principal value of largest size. A coupling is the size of eQVzz/h, for the isotope's tabulated quadrupole moment Q (Stone, IAEA, INDC(NDS)-0833, 2021).", "The gradients are those of the magnetic state, whose order, uneven filling of the orbitals or slight distortion can give a site a gradient or an asymmetry that the structure's symmetry forbids. Where it makes a site's atoms differ, the largest is given. An NQR line leaves out the hyperfine field of that order, which would split it."], "caution": "Some of these results are doubtful; see the notes after them.", "structure": {"cell": {"a": 7.68}, "sites": [["La", "6b", 0, 0.5, 0.5], ["Rh", "8c", 0.133, 0.133, 0.133], ["Ge", "8c", 0.3116, 0.3116, 0.3116]], "relaxed_in": "r²SCAN", "starting_structure": "a guess, made by putting other elements into a known structure and scaling its cell"}, "values": {"sites": {"La": {"Vzz_1e21_V_per_m2": -30.6, "asymmetry": 0.0, "Vzz_axis": "along ⟨100⟩", "isotope": "139La", "quadrupole_coupling_size_MHz": 153, "highest_NQR_line_MHz": 32.7}, "Rh": {"Vzz_1e21_V_per_m2": -1.25, "asymmetry": 0.0}, "Ge": {"Vzz_1e21_V_per_m2": -12.0, "asymmetry": 0.0, "isotope": "73Ge", "quadrupole_coupling_size_MHz": 56.7, "highest_NQR_line_MHz": 9.46}}}, "ground_state": {"method": "r²SCAN", "program": "dft", "energy_above_hull_meV_per_atom": 101, "magnetic_order": "ferromagnetic", "kind_of_order_is_decided_in_this_method": false}, "notes_on_the_results": {"notes": ["Among the atoms of La, Vzz lies along 3 different directions.", "At Rh and Ge, a coarser mesh of k-points may change the gradient by up to a quarter, or by 0.04 × 10²¹ V/m² where it is small.", "The remaining notes are on the crystal's structure and ground state.", "The crystal lies 101 meV per atom above another structure of this formula, one from the Materials Project in space group Immm.", "The magnetic order is undecided, since the lowest states are too close to rank with confidence. DFT often gives a metal weak moments that the real one lacks, so this one's may not be real."]}, "run_times": {"this_property": ["r²SCAN single point with electric field gradients (11 atoms, 10×10×10 k-mesh, spin-polarised): 33 s on 16 vCPUs (AMD EPYC).", "r²SCAN single point with electric field gradients (11 atoms, 8×8×8 k-mesh, spin-polarised): 3.0 min on 4 vCPUs (Intel Xeon).", "Together these used 21 vCPU-minutes."]}}